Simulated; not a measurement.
{"series": "The ions of RuX2, in the gas", "what_changes": "the ligand X", "about": "These values are gathered from the members' own records, and the series may have further members that aren't given here. A pair of members is compared in the methods that have both. The methods disagree on it if two put it in opposite orders, each by more than any stated margin, and it's otherwise too close to tell if one is within that margin. Signs are counted likewise. A percentage is null where the mean size is within the margin. Agreement between methods doesn't show that they're right.", "quantities": [{"quantity": "the vertical ionisation energy, in eV", "methods_and_checks": ["Single points in PySCF, in a triple-zeta basis with diffuse functions (quadruple zeta for CCSD(T)), on ωB97X-D3(BJ) structures, with a shared spin–orbit shift and, unless the value is vertical, zero-point energy. A member may never have been made. The check that follows covers only the members that are marked as within it. On 24 measured vertical ionisation energies of transition metals' compounds (d⁰ and d¹⁰ halides and oxides, metallocenes and two carbonyls), ωB97M-V is off by a mean of 0.22 eV (2.3%), which passes the limit of 5% that was set beforehand, as do its trends."], "members": [{"member": "RuCp2 (X = Cp)", "note": "It's within the check.", "ωB97M-V": 7.31, "PBE0-D3(BJ)": 7.28, "r²SCAN-D4": 7.34, "B2GP-PLYP-D3(BJ)": 7.46}, {"member": "Ru(MeCp)2 (X = MeCp, methylcyclopentadienyl)", "note": "It's within the check. In PBE0-D3(BJ) and r²SCAN-D4, Ru(MeCp)2⁺ at the neutral's structure slid away from the electronic state that it started in.", "ωB97M-V": 7.12, "PBE0-D3(BJ)": 7.01, "r²SCAN-D4": 7.03, "B2GP-PLYP-D3(BJ)": 7.27}, {"member": "Ru(EtCp)2 (X = EtCp, ethylcyclopentadienyl)", "note": "It's within the check. In PBE0-D3(BJ) and r²SCAN-D4, Ru(EtCp)2⁺ at the neutral's structure slid away from the electronic state that it started in.", "ωB97M-V": 7.05, "PBE0-D3(BJ)": 6.96, "r²SCAN-D4": 6.97, "B2GP-PLYP-D3(BJ)": 7.2}, {"member": "Ru(iPrCp)2 (X = iPrCp, isopropylcyclopentadienyl)", "note": "It's within the check. In PBE0-D3(BJ) and r²SCAN-D4, Ru(iPrCp)2⁺ at the neutral's structure slid away from the electronic state that it started in.", "ωB97M-V": 7.06, "PBE0-D3(BJ)": 6.94, "r²SCAN-D4": 6.95, "B2GP-PLYP-D3(BJ)": 7.2}, {"member": "Ru(dmpd)2 (X = dmpd, 2,4-dimethylpentadienyl)", "ωB97M-V": 7.07, "PBE0-D3(BJ)": 6.92, "r²SCAN-D4": 6.87, "B2GP-PLYP-D3(BJ)": 7.16}, {"member": "Ru(allyl)2 (X = allyl, allyl)", "note": "The triplet of Ru(allyl)2 lies too close to its singlet to be sure of its spin.", "ωB97M-V": 6.97, "PBE0-D3(BJ)": 6.92, "r²SCAN-D4": 6.95, "B2GP-PLYP-D3(BJ)": 7.08, "CCSD(T)": 7.12}, {"member": "RuH2 (X = H)", "ωB97M-V": 8.36, "PBE0-D3(BJ)": 8.32, "r²SCAN-D4": 8.37, "B2GP-PLYP-D3(BJ)": 8.35, "CCSD(T)": 8.29}, {"member": "RuMe2 (X = Me)", "note": "In r²SCAN-D4, RuMe2⁺ at the neutral's structure slid away from the electronic state that it started in.", "ωB97M-V": 7.49, "PBE0-D3(BJ)": 7.39, "r²SCAN-D4": 7.32, "B2GP-PLYP-D3(BJ)": 7.45, "CCSD(T)": 7.43}, {"member": "RuF2 (X = F)", "ωB97M-V": 10.5, "PBE0-D3(BJ)": 10.53, "r²SCAN-D4": 10.35, "B2GP-PLYP-D3(BJ)": 10.59, "CCSD(T)": 10.67}, {"member": "RuCl2 (X = Cl)", "ωB97M-V": 10.28, "PBE0-D3(BJ)": 9.93, "r²SCAN-D4": 9.69, "B2GP-PLYP-D3(BJ)": 9.98, "CCSD(T)": 9.99}, {"member": "RuBr2 (X = Br)", "ωB97M-V": 9.9, "PBE0-D3(BJ)": 9.49, "r²SCAN-D4": 9.27, "B2GP-PLYP-D3(BJ)": 9.5, "CCSD(T)": 9.58}, {"member": "RuI2 (X = I)", "note": "ωB97M-V is 0.38 eV from CCSD(T) for this value, so the main value is unsure.", "ωB97M-V": 9.29, "PBE0-D3(BJ)": 8.84, "r²SCAN-D4": 8.64, "B2GP-PLYP-D3(BJ)": 8.76, "CCSD(T)": 8.91}, {"member": "Ru(NH2)2 (X = NH2, amido)", "note": "The quintet of Ru(NH2)2 lies too close to its triplet to be sure of its spin.", "ωB97M-V": 7.48, "PBE0-D3(BJ)": 7.5, "r²SCAN-D4": 7.44, "B2GP-PLYP-D3(BJ)": 7.43, "CCSD(T)": 7.39}, {"member": "Ru(NMe2)2 (X = NMe2, dimethylamido)", "ωB97M-V": 6.59, "PBE0-D3(BJ)": 6.51, "r²SCAN-D4": 6.43, "B2GP-PLYP-D3(BJ)": 6.38, "CCSD(T)": 6.44}, {"member": "Ru(OH)2 (X = OH, hydroxo)", "ωB97M-V": 9.08, "PBE0-D3(BJ)": 9.05, "r²SCAN-D4": 8.82, "B2GP-PLYP-D3(BJ)": 9.11, "CCSD(T)": 9.18}, {"member": "Ru(OMe)2 (X = OMe, methoxo)", "note": "In the reference determinant of CCSD(T), Ru(OMe)2⁺ at the neutral's structure is a mixture of spins (⟨S²⟩ is 4.24, against 3.75 for a pure quartet), which makes CCSD(T) less sure.", "ωB97M-V": 8.39, "PBE0-D3(BJ)": 8.18, "r²SCAN-D4": 7.83, "B2GP-PLYP-D3(BJ)": 8.17, "CCSD(T)": 8.35}, {"member": "Ru(O2CH)2 (X = O2CH, formato)", "ωB97M-V": 8.9, "PBE0-D3(BJ)": 8.71, "r²SCAN-D4": 8.54, "B2GP-PLYP-D3(BJ)": 8.76, "CCSD(T)": 8.76}, {"member": "Ru(OAc)2 (X = OAc, acetato)", "ωB97M-V": 8.23, "PBE0-D3(BJ)": 8.01, "r²SCAN-D4": 7.8, "B2GP-PLYP-D3(BJ)": 8.08}, {"member": "Ru(acac)2 (X = acac, acetylacetonato)", "ωB97M-V": 6.85, "PBE0-D3(BJ)": 6.55, "r²SCAN-D4": 6.4, "B2GP-PLYP-D3(BJ)": 6.71}, {"member": "Ru(Me-amd)2 (X = Me-amd, N,N'-dimethylacetamidinato)", "ωB97M-V": 6.35, "PBE0-D3(BJ)": 6.03, "r²SCAN-D4": 5.95, "B2GP-PLYP-D3(BJ)": 6.22}, {"member": "Ru(dmae)2 (X = dmae, 2-dimethylaminoethoxo)", "note": "The singlet of Ru(dmae)2 lies too close to its triplet to be sure of its spin.", "ωB97M-V": 6.15, "PBE0-D3(BJ)": 5.82, "r²SCAN-D4": 5.64, "B2GP-PLYP-D3(BJ)": 5.88}], "agreement": {"margin": 0.05, "all methods": {"on_each_member's_sign": {"agree": 21, "disagree": 0}, "on_each_pair's_order": {"agree": 194, "disagree": 3, "too_close_to_tell": 13}}, "PBE0-D3(BJ) against ωB97M-V": {"on_each_member's_sign": {"agree": 21, "disagree": 0}, "on_each_pair's_order": {"agree": 198, "disagree": 1, "too_close_to_tell": 11}, "mean_difference": -0.168, "mean_absolute_difference_as_percent_of_the_mean_size": 2.2, "mean_absolute_difference_in_changes_between_members_as_percent_of_their_mean_size": 11.2}, "r²SCAN-D4 against ωB97M-V": {"on_each_member's_sign": {"agree": 21, "disagree": 0}, "on_each_pair's_order": {"agree": 197, "disagree": 2, "too_close_to_tell": 11}, "mean_difference": -0.277, "mean_absolute_difference_as_percent_of_the_mean_size": 3.5, "mean_absolute_difference_in_changes_between_members_as_percent_of_their_mean_size": 17.7}, "B2GP-PLYP-D3(BJ) against ωB97M-V": {"on_each_member's_sign": {"agree": 21, "disagree": 0}, "on_each_pair's_order": {"agree": 200, "disagree": 1, "too_close_to_tell": 9}, "mean_difference": -0.08, "mean_absolute_difference_as_percent_of_the_mean_size": 2.1, "mean_absolute_difference_in_changes_between_members_as_percent_of_their_mean_size": 15.1}, "CCSD(T) against ωB97M-V": {"on_each_member's_sign": {"agree": 12, "disagree": 0}, "on_each_pair's_order": {"agree": 63, "disagree": 1, "too_close_to_tell": 2}, "mean_difference": -0.0933, "mean_absolute_difference_as_percent_of_the_mean_size": 1.9, "mean_absolute_difference_in_changes_between_members_as_percent_of_their_mean_size": 13.6}}}, {"quantity": "the adiabatic ionisation energy, in eV", "methods_and_checks": ["Single points in PySCF, in a triple-zeta basis with diffuse functions (quadruple zeta for CCSD(T)), on ωB97X-D3(BJ) structures, with a shared spin–orbit shift and, unless the value is vertical, zero-point energy. A member may never have been made. Each ion has the lowest form that any start reached. Other isomers weren't searched for, and may lie lower. The check that follows covers only the members that are marked as within it. On 23 measured adiabatic ionisation energies of transition metals' compounds (small oxides, carbonyls, Cp compounds and three monofluorides), ωB97M-V is off by a mean of 0.22 eV (2.9%), which passes the limit of 5% that was set beforehand, as do its trends."], "members": [{"member": "RuCp2 (X = Cp)", "ωB97M-V": 7.14, "PBE0-D3(BJ)": 7.13, "r²SCAN-D4": 7.13, "B2GP-PLYP-D3(BJ)": 7.29}, {"member": "Ru(MeCp)2 (X = MeCp, methylcyclopentadienyl)", "ωB97M-V": 6.92, "PBE0-D3(BJ)": 6.88, "r²SCAN-D4": 6.85, "B2GP-PLYP-D3(BJ)": 7.07}, {"member": "Ru(EtCp)2 (X = EtCp, ethylcyclopentadienyl)", "ωB97M-V": 6.88, "PBE0-D3(BJ)": 6.82, "r²SCAN-D4": 6.79, "B2GP-PLYP-D3(BJ)": 7.01}, {"member": "Ru(iPrCp)2 (X = iPrCp, isopropylcyclopentadienyl)", "ωB97M-V": 6.87, "PBE0-D3(BJ)": 6.83, "r²SCAN-D4": 6.82, "B2GP-PLYP-D3(BJ)": 7.02}, {"member": "Ru(dmpd)2 (X = dmpd, 2,4-dimethylpentadienyl)", "ωB97M-V": 6.43, "PBE0-D3(BJ)": 6.38, "r²SCAN-D4": 6.37, "B2GP-PLYP-D3(BJ)": 6.63}, {"member": "Ru(allyl)2 (X = allyl, allyl)", "note": "The triplet of Ru(allyl)2 lies too close to its singlet to be sure of its spin.", "ωB97M-V": 6.47, "PBE0-D3(BJ)": 6.48, "r²SCAN-D4": 6.52, "B2GP-PLYP-D3(BJ)": 6.61, "CCSD(T)": 6.65}, {"member": "RuH2 (X = H)", "note": "RuH2⁺ has 1 new H–H contact at a bonding distance (0.82 Å). So this value isn't comparable with an intact ion's.", "ωB97M-V": 7.32, "PBE0-D3(BJ)": 7.45, "r²SCAN-D4": 7.69, "B2GP-PLYP-D3(BJ)": 7.34, "CCSD(T)": 7.42}, {"member": "RuMe2 (X = Me)", "ωB97M-V": 7.39, "PBE0-D3(BJ)": 7.26, "r²SCAN-D4": 7.19, "B2GP-PLYP-D3(BJ)": 7.31, "CCSD(T)": 7.31}, {"member": "RuF2 (X = F)", "ωB97M-V": 10.29, "PBE0-D3(BJ)": 10.31, "r²SCAN-D4": 10.21, "B2GP-PLYP-D3(BJ)": 10.4, "CCSD(T)": 10.49}, {"member": "RuCl2 (X = Cl)", "ωB97M-V": 9.78, "PBE0-D3(BJ)": 9.65, "r²SCAN-D4": 9.43, "B2GP-PLYP-D3(BJ)": 9.64, "CCSD(T)": 9.78}, {"member": "RuBr2 (X = Br)", "note": "The methods disagree on the spin of RuBr2⁺: the sextet is lower in r²SCAN-D4, by up to 0.02 eV. The relaxed RuBr2⁺ is taken as the quartet in every method.", "ωB97M-V": 9.41, "PBE0-D3(BJ)": 9.25, "r²SCAN-D4": 9.03, "B2GP-PLYP-D3(BJ)": 9.21, "CCSD(T)": 9.34}, {"member": "RuI2 (X = I)", "note": "The methods disagree on the spin of RuI2⁺: the quartet is lower in ωB97M-V, by up to 0.16 eV. The relaxed RuI2⁺ is taken as the sextet in every method.", "ωB97M-V": 9.08, "PBE0-D3(BJ)": 8.73, "r²SCAN-D4": 8.5, "B2GP-PLYP-D3(BJ)": 8.59, "CCSD(T)": 8.74}, {"member": "Ru(NH2)2 (X = NH2, amido)", "note": "The quintet of Ru(NH2)2 lies too close to its triplet to be sure of its spin.", "ωB97M-V": 7.32, "PBE0-D3(BJ)": 7.28, "r²SCAN-D4": 7.25, "B2GP-PLYP-D3(BJ)": 7.19, "CCSD(T)": 7.23}, {"member": "Ru(NMe2)2 (X = NMe2, dimethylamido)", "note": "In the reference determinant of B2GP-PLYP-D3(BJ), Ru(NMe2)2⁺ is a mixture of spins (⟨S²⟩ is 0.95, against 0.75 for a pure doublet), which makes B2GP-PLYP-D3(BJ) less sure.", "ωB97M-V": 6.4, "PBE0-D3(BJ)": 6.29, "r²SCAN-D4": 6.21, "B2GP-PLYP-D3(BJ)": 6.25, "CCSD(T)": 6.24}, {"member": "Ru(OH)2 (X = OH, hydroxo)", "note": "The doublet of Ru(OH)2⁺ lies too close to its quartet to be sure of its spin.", "ωB97M-V": 8.68, "PBE0-D3(BJ)": 8.61, "r²SCAN-D4": 8.43, "B2GP-PLYP-D3(BJ)": 8.63, "CCSD(T)": 8.74}, {"member": "Ru(OMe)2 (X = OMe, methoxo)", "note": "The methods disagree on the spin of Ru(OMe)2⁺: the quartet is lower in r²SCAN-D4, by up to 0.07 eV. The relaxed Ru(OMe)2⁺ is taken as the doublet in every method. CCSD(T) is unsure, since its triples move it by 0.63 eV for this value.", "ωB97M-V": 7.7, "PBE0-D3(BJ)": 7.76, "r²SCAN-D4": 7.63, "B2GP-PLYP-D3(BJ)": 7.42, "CCSD(T)": 7.54}, {"member": "Ru(O2CH)2 (X = O2CH, formato)", "ωB97M-V": 8.7, "PBE0-D3(BJ)": 8.52, "r²SCAN-D4": 8.39, "B2GP-PLYP-D3(BJ)": 8.58, "CCSD(T)": 8.57}, {"member": "Ru(OAc)2 (X = OAc, acetato)", "ωB97M-V": 7.98, "PBE0-D3(BJ)": 7.77, "r²SCAN-D4": 7.6, "B2GP-PLYP-D3(BJ)": 7.85}, {"member": "Ru(acac)2 (X = acac, acetylacetonato)", "note": "In PBE0-D3(BJ) and r²SCAN-D4, Ru(acac)2⁺ slid away from the electronic state that it started in.", "ωB97M-V": 6.55, "PBE0-D3(BJ)": 6.27, "r²SCAN-D4": 6.14, "B2GP-PLYP-D3(BJ)": 6.43}, {"member": "Ru(Me-amd)2 (X = Me-amd, N,N'-dimethylacetamidinato)", "note": "The methods disagree on the spin of Ru(Me-amd)2⁺: the quartet is lower in PBE0-D3(BJ) and r²SCAN-D4, by up to 0.07 eV. The relaxed Ru(Me-amd)2⁺ is taken as the doublet in every method.", "ωB97M-V": 6.22, "PBE0-D3(BJ)": 6.0, "r²SCAN-D4": 5.94, "B2GP-PLYP-D3(BJ)": 6.02}, {"member": "Ru(dmae)2 (X = dmae, 2-dimethylaminoethoxo)", "note": "The methods disagree on the spin of Ru(dmae)2⁺: the quartet is lower in PBE0-D3(BJ), by up to 0.04 eV. The relaxed Ru(dmae)2⁺ is taken as the doublet in every method. The singlet of Ru(dmae)2 lies too close to its triplet to be sure of its spin. Its own record has more doubts.", "ωB97M-V": 5.91, "PBE0-D3(BJ)": 5.74, "r²SCAN-D4": 5.56, "B2GP-PLYP-D3(BJ)": 5.7}], "agreement": {"margin": 0.05, "all methods": {"on_each_member's_sign": {"agree": 21, "disagree": 0}, "on_each_pair's_order": {"agree": 190, "disagree": 8, "too_close_to_tell": 12}}, "PBE0-D3(BJ) against ωB97M-V": {"on_each_member's_sign": {"agree": 21, "disagree": 0}, "on_each_pair's_order": {"agree": 197, "disagree": 3, "too_close_to_tell": 10}, "mean_difference": -0.0967, "mean_absolute_difference_as_percent_of_the_mean_size": 1.5, "mean_absolute_difference_in_changes_between_members_as_percent_of_their_mean_size": 9.3}, "r²SCAN-D4 against ωB97M-V": {"on_each_member's_sign": {"agree": 21, "disagree": 0}, "on_each_pair's_order": {"agree": 195, "disagree": 7, "too_close_to_tell": 8}, "mean_difference": -0.179, "mean_absolute_difference_as_percent_of_the_mean_size": 2.9, "mean_absolute_difference_in_changes_between_members_as_percent_of_their_mean_size": 16.0}, "B2GP-PLYP-D3(BJ) against ωB97M-V": {"on_each_member's_sign": {"agree": 21, "disagree": 0}, "on_each_pair's_order": {"agree": 195, "disagree": 3, "too_close_to_tell": 12}, "mean_difference": -0.0595, "mean_absolute_difference_as_percent_of_the_mean_size": 2.1, "mean_absolute_difference_in_changes_between_members_as_percent_of_their_mean_size": 14.1}, "CCSD(T) against ωB97M-V": {"on_each_member's_sign": {"agree": 12, "disagree": 0}, "on_each_pair's_order": {"agree": 62, "disagree": 1, "too_close_to_tell": 3}, "mean_difference": -0.0408, "mean_absolute_difference_as_percent_of_the_mean_size": 1.6, "mean_absolute_difference_in_changes_between_members_as_percent_of_their_mean_size": 11.9}}}, {"quantity": "the adiabatic electron affinity, in eV", "methods_and_checks": ["Single points in PySCF, in a triple-zeta basis with diffuse functions (quadruple zeta for CCSD(T)), on ωB97X-D3(BJ) structures, with a shared spin–orbit shift and, unless the value is vertical, zero-point energy. A member may never have been made. Each ion has the lowest form that any start reached. Other isomers weren't searched for, and may lie lower. The check that follows covers only the members that are marked as within it. On 36 measured adiabatic electron affinities of transition metals' compounds (mostly oxides and carbonyls, with only two halides), ωB97M-V is off by a mean of 0.20 eV (9.8%), which passes the limit of 12% that was set beforehand, as do its trends."], "members": [{"member": "RuCp2 (X = Cp)", "note": "No form of RuCp2⁻ was found that holds its electron and lies less than 1 eV above RuCp2, in ωB97X-D3(BJ) and without zero-point energy."}, {"member": "Ru(MeCp)2 (X = MeCp, methylcyclopentadienyl)", "note": "No form of Ru(MeCp)2⁻ was found that holds its electron and lies less than 1 eV above Ru(MeCp)2, in ωB97X-D3(BJ) and without zero-point energy."}, {"member": "Ru(EtCp)2 (X = EtCp, ethylcyclopentadienyl)", "note": "No form of Ru(EtCp)2⁻ was found that holds its electron and lies less than 1 eV above Ru(EtCp)2, in ωB97X-D3(BJ) and without zero-point energy."}, {"member": "Ru(iPrCp)2 (X = iPrCp, isopropylcyclopentadienyl)", "note": "No form of Ru(iPrCp)2⁻ was found that holds its electron and lies less than 1 eV above Ru(iPrCp)2, in ωB97X-D3(BJ) and without zero-point energy."}, {"member": "Ru(dmpd)2 (X = dmpd, 2,4-dimethylpentadienyl)", "note": "Ru(dmpd)2⁻ has 1 stretched or broken Ru–C bond (3.96 Å). So this value isn't comparable with an intact ion's. In ωB97M-V the anion lies above the neutral and a free electron, so it's at best metastable.", "ωB97M-V": -0.25, "PBE0-D3(BJ)": -0.22, "r²SCAN-D4": -0.11, "B2GP-PLYP-D3(BJ)": -0.38}, {"member": "Ru(allyl)2 (X = allyl, allyl)", "note": "The triplet of Ru(allyl)2 lies too close to its singlet to be sure of its spin.", "ωB97M-V": 1.12, "PBE0-D3(BJ)": 1.1, "r²SCAN-D4": 1.15, "B2GP-PLYP-D3(BJ)": 1.17, "CCSD(T)": 1.17}, {"member": "RuH2 (X = H)", "ωB97M-V": 1.06, "PBE0-D3(BJ)": 0.87, "r²SCAN-D4": 0.85, "B2GP-PLYP-D3(BJ)": 0.98, "CCSD(T)": 1.07}, {"member": "RuMe2 (X = Me)", "note": "The methods disagree on the spin of RuMe2⁻: the doublet is lower in r²SCAN-D4, by up to 0.07 eV. The relaxed RuMe2⁻ is taken as the quartet in every method.", "ωB97M-V": 1.04, "PBE0-D3(BJ)": 0.81, "r²SCAN-D4": 0.74, "B2GP-PLYP-D3(BJ)": 0.97, "CCSD(T)": 1.14}, {"member": "RuF2 (X = F)", "ωB97M-V": 2.02, "PBE0-D3(BJ)": 1.82, "r²SCAN-D4": 1.88, "B2GP-PLYP-D3(BJ)": 2.0, "CCSD(T)": 2.01}, {"member": "RuCl2 (X = Cl)", "ωB97M-V": 2.74, "PBE0-D3(BJ)": 2.48, "r²SCAN-D4": 2.47, "B2GP-PLYP-D3(BJ)": 2.67, "CCSD(T)": 2.65}, {"member": "RuBr2 (X = Br)", "ωB97M-V": 2.9, "PBE0-D3(BJ)": 2.61, "r²SCAN-D4": 2.58, "B2GP-PLYP-D3(BJ)": 2.8, "CCSD(T)": 2.8}, {"member": "RuI2 (X = I)", "ωB97M-V": 3.15, "PBE0-D3(BJ)": 2.8, "r²SCAN-D4": 2.73, "B2GP-PLYP-D3(BJ)": 2.98, "CCSD(T)": 2.98}, {"member": "Ru(NH2)2 (X = NH2, amido)", "note": "The quintet of Ru(NH2)2 lies too close to its triplet to be sure of its spin. Ru(NH2)2⁻ keeps 2 imaginary modes, of up to 130i cm⁻¹, which pushing the atoms that way didn't remove.", "ωB97M-V": 1.19, "PBE0-D3(BJ)": 1.01, "r²SCAN-D4": 1.02, "B2GP-PLYP-D3(BJ)": 1.17, "CCSD(T)": 1.31}, {"member": "Ru(NMe2)2 (X = NMe2, dimethylamido)", "note": "The methods disagree on the spin of Ru(NMe2)2⁻: the doublet is lower in B2GP-PLYP-D3(BJ), by up to 0.06 eV. The relaxed Ru(NMe2)2⁻ is taken as the quartet in every method.", "ωB97M-V": 0.98, "PBE0-D3(BJ)": 0.81, "r²SCAN-D4": 0.8, "B2GP-PLYP-D3(BJ)": 0.85, "CCSD(T)": 0.99}, {"member": "Ru(OH)2 (X = OH, hydroxo)", "ωB97M-V": 1.57, "PBE0-D3(BJ)": 1.39, "r²SCAN-D4": 1.46, "B2GP-PLYP-D3(BJ)": 1.58, "CCSD(T)": 1.64}, {"member": "Ru(OMe)2 (X = OMe, methoxo)", "ωB97M-V": 1.54, "PBE0-D3(BJ)": 1.32, "r²SCAN-D4": 1.35, "B2GP-PLYP-D3(BJ)": 1.5, "CCSD(T)": 1.56}, {"member": "Ru(O2CH)2 (X = O2CH, formato)", "note": "The methods disagree on the spin of Ru(O2CH)2⁻: the quartet is lower in PBE0-D3(BJ) and B2GP-PLYP-D3(BJ), by up to 0.06 eV. The relaxed Ru(O2CH)2⁻ is taken as the doublet in every method.", "ωB97M-V": 1.43, "PBE0-D3(BJ)": 1.24, "r²SCAN-D4": 1.29, "B2GP-PLYP-D3(BJ)": 1.47, "CCSD(T)": 1.47}, {"member": "Ru(OAc)2 (X = OAc, acetato)", "ωB97M-V": 1.15, "PBE0-D3(BJ)": 0.95, "r²SCAN-D4": 1.0, "B2GP-PLYP-D3(BJ)": 1.19}, {"member": "Ru(acac)2 (X = acac, acetylacetonato)", "ωB97M-V": 0.97, "PBE0-D3(BJ)": 1.04, "r²SCAN-D4": 1.13, "B2GP-PLYP-D3(BJ)": 1.32}, {"member": "Ru(Me-amd)2 (X = Me-amd, N,N'-dimethylacetamidinato)", "note": "The double hybrid lies 0.64 eV outside the other functionals' range for this value. Either side may be wrong, as where one determinant describes a species badly. Ru(Me-amd)2⁻ holds its electron so weakly that more diffuse functions might bind it markedly more. Its own record has more doubts.", "ωB97M-V": 0.19, "PBE0-D3(BJ)": 0.24, "r²SCAN-D4": 0.34, "B2GP-PLYP-D3(BJ)": -0.46}, {"member": "Ru(dmae)2 (X = dmae, 2-dimethylaminoethoxo)", "note": "The singlet of Ru(dmae)2 lies too close to its triplet to be sure of its spin.", "ωB97M-V": 0.21, "PBE0-D3(BJ)": 0.16, "r²SCAN-D4": 0.29, "B2GP-PLYP-D3(BJ)": 0.33}], "agreement": {"margin": 0.05, "all methods": {"on_each_member's_sign": {"agree": 16, "disagree": 1}, "on_each_pair's_order": {"agree": 119, "disagree": 10, "too_close_to_tell": 7}}, "PBE0-D3(BJ) against ωB97M-V": {"on_each_member's_sign": {"agree": 17, "disagree": 0}, "on_each_pair's_order": {"agree": 124, "disagree": 4, "too_close_to_tell": 8}, "mean_difference": -0.152, "mean_absolute_difference_as_percent_of_the_mean_size": 12.3, "mean_absolute_difference_in_changes_between_members_as_percent_of_their_mean_size": 13.1}, "r²SCAN-D4 against ωB97M-V": {"on_each_member's_sign": {"agree": 17, "disagree": 0}, "on_each_pair's_order": {"agree": 122, "disagree": 6, "too_close_to_tell": 8}, "mean_difference": -0.12, "mean_absolute_difference_as_percent_of_the_mean_size": 13.4, "mean_absolute_difference_in_changes_between_members_as_percent_of_their_mean_size": 19.1}, "B2GP-PLYP-D3(BJ) against ωB97M-V": {"on_each_member's_sign": {"agree": 16, "disagree": 1}, "on_each_pair's_order": {"agree": 122, "disagree": 6, "too_close_to_tell": 8}, "mean_difference": -0.0512, "mean_absolute_difference_as_percent_of_the_mean_size": 8.9, "mean_absolute_difference_in_changes_between_members_as_percent_of_their_mean_size": 18.2}, "CCSD(T) against ωB97M-V": {"on_each_member's_sign": {"agree": 12, "disagree": 0}, "on_each_pair's_order": {"agree": 63, "disagree": 0, "too_close_to_tell": 3}, "mean_difference": 0.00417, "mean_absolute_difference_as_percent_of_the_mean_size": 3.8, "mean_absolute_difference_in_changes_between_members_as_percent_of_their_mean_size": 11.2}}}, {"quantity": "the peak of the total cross section for ionisation by electrons, in Å²", "methods_and_checks": ["The binary-encounter-Bethe (BEB) model, on PySCF's Hartree–Fock orbitals with its threshold moved to DFT's ionisation energy, or on G₀W₀'s levels from ωB97X-D3(BJ). Both have core potentials beyond Ne. On 1 measured peak cross section of a transition metal's compound, BEB on Hartree–Fock's levels is off by 0.30 Å² (2.0%), but that is too few to judge."], "members": [{"member": "RuCp2 (X = Cp)", "BEB on Hartree–Fock's levels": 28.2, "BEB on G₀W₀'s levels": 32.2}, {"member": "Ru(MeCp)2 (X = MeCp, methylcyclopentadienyl)", "BEB on Hartree–Fock's levels": 33.5, "BEB on G₀W₀'s levels": 38.4}, {"member": "Ru(EtCp)2 (X = EtCp, ethylcyclopentadienyl)", "BEB on Hartree–Fock's levels": 38.6, "BEB on G₀W₀'s levels": 44.3}, {"member": "Ru(iPrCp)2 (X = iPrCp, isopropylcyclopentadienyl)", "BEB on Hartree–Fock's levels": 43.5, "BEB on G₀W₀'s levels": 50.2}, {"member": "Ru(dmpd)2 (X = dmpd, 2,4-dimethylpentadienyl)", "BEB on Hartree–Fock's levels": 40.0, "BEB on G₀W₀'s levels": 46.6}, {"member": "Ru(allyl)2 (X = allyl, allyl)", "note": "The triplet of Ru(allyl)2 lies too close to its singlet to be sure of its spin.", "BEB on Hartree–Fock's levels": 21.5, "BEB on G₀W₀'s levels": 25.0}, {"member": "RuH2 (X = H)", "BEB on Hartree–Fock's levels": 7.44, "BEB on G₀W₀'s levels": 8.46}, {"member": "RuMe2 (X = Me)", "BEB on Hartree–Fock's levels": 12.9, "BEB on G₀W₀'s levels": 14.9}, {"member": "RuF2 (X = F)", "BEB on Hartree–Fock's levels": 6.28, "BEB on G₀W₀'s levels": 7.77}, {"member": "RuCl2 (X = Cl)", "BEB on Hartree–Fock's levels": 10.7, "BEB on G₀W₀'s levels": 12.4}, {"member": "RuBr2 (X = Br)", "BEB on Hartree–Fock's levels": 12.4, "BEB on G₀W₀'s levels": 14.2}, {"member": "RuI2 (X = I)", "BEB on Hartree–Fock's levels": 14.9, "BEB on G₀W₀'s levels": 16.9}, {"member": "Ru(NH2)2 (X = NH2, amido)", "note": "The quintet of Ru(NH2)2 lies too close to its triplet to be sure of its spin.", "BEB on Hartree–Fock's levels": 11.1, "BEB on G₀W₀'s levels": 13.6}, {"member": "Ru(NMe2)2 (X = NMe2, dimethylamido)", "BEB on Hartree–Fock's levels": 21.5, "BEB on G₀W₀'s levels": 26.1}, {"member": "Ru(OH)2 (X = OH, hydroxo)", "BEB on Hartree–Fock's levels": 8.44, "BEB on G₀W₀'s levels": 10.4}, {"member": "Ru(OMe)2 (X = OMe, methoxo)", "BEB on Hartree–Fock's levels": 13.5, "BEB on G₀W₀'s levels": 16.4}, {"member": "Ru(O2CH)2 (X = O2CH, formato)", "BEB on Hartree–Fock's levels": 13.2, "BEB on G₀W₀'s levels": 16.1}, {"member": "Ru(OAc)2 (X = OAc, acetato)", "BEB on Hartree–Fock's levels": 18.1, "BEB on G₀W₀'s levels": 22.1}, {"member": "Ru(acac)2 (X = acac, acetylacetonato)", "BEB on Hartree–Fock's levels": 32.7, "BEB on G₀W₀'s levels": 39.5}, {"member": "Ru(Me-amd)2 (X = Me-amd, N,N'-dimethylacetamidinato)", "BEB on Hartree–Fock's levels": 34.3, "BEB on G₀W₀'s levels": 41.0}, {"member": "Ru(dmae)2 (X = dmae, 2-dimethylaminoethoxo)", "note": "The singlet of Ru(dmae)2 lies too close to its triplet to be sure of its spin.", "BEB on Hartree–Fock's levels": 34.3, "BEB on G₀W₀'s levels": 41.5}], "agreement": {"BEB on G₀W₀'s levels against BEB on Hartree–Fock's levels": {"on_each_member's_sign": {"agree": 21, "disagree": 0}, "on_each_pair's_order": {"agree": 207, "disagree": 1, "too_close_to_tell": 2}, "mean_difference": 3.86, "mean_absolute_difference_as_percent_of_the_mean_size": 17.7, "mean_absolute_difference_in_changes_between_members_as_percent_of_their_mean_size": 17.2}}}, {"quantity": "the mean static electronic polarisability, in Å³", "methods_and_checks": ["ωB97M-V without its VV10 term, in PySCF, with all electrons in x2c-TZVPPall and diffuse functions. The polarisability is the electronic part alone, from the dipole in small static fields. The check that follows covers only the members that are marked as within it. On 16 measured polarisabilities (of hydrides, halides, three metallocenes and OsO4), ωB97M-V is off by a mean of 0.31 Å³ (3.6%), which passes the limit of 6% that was set beforehand, as do its trends."], "members": [{"member": "RuCp2 (X = Cp)", "note": "It's within the check.", "ωB97M-V": 19.5}, {"member": "Ru(MeCp)2 (X = MeCp, methylcyclopentadienyl)", "note": "It's within the check.", "ωB97M-V": 23.1}, {"member": "Ru(EtCp)2 (X = EtCp, ethylcyclopentadienyl)", "note": "It's within the check.", "ωB97M-V": 26.4}, {"member": "Ru(iPrCp)2 (X = iPrCp, isopropylcyclopentadienyl)", "note": "It's within the check.", "ωB97M-V": 30.0}, {"member": "Ru(dmpd)2 (X = dmpd, 2,4-dimethylpentadienyl)", "ωB97M-V": 28.8}, {"member": "Ru(allyl)2 (X = allyl, allyl)", "note": "The triplet of Ru(allyl)2 lies too close to its singlet to be sure of its spin.", "ωB97M-V": 16.3}, {"member": "RuH2 (X = H)", "ωB97M-V": 6.13}, {"member": "RuMe2 (X = Me)", "ωB97M-V": 10.8}, {"member": "RuF2 (X = F)", "ωB97M-V": 4.79}, {"member": "RuCl2 (X = Cl)", "ωB97M-V": 9.79}, {"member": "RuBr2 (X = Br)", "ωB97M-V": 12.6}, {"member": "RuI2 (X = I)", "ωB97M-V": 17.8}, {"member": "Ru(NH2)2 (X = NH2, amido)", "note": "The quintet of Ru(NH2)2 lies too close to its triplet to be sure of its spin.", "ωB97M-V": 9.57}, {"member": "Ru(NMe2)2 (X = NMe2, dimethylamido)", "ωB97M-V": 18.4}, {"member": "Ru(OH)2 (X = OH, hydroxo)", "ωB97M-V": 6.92}, {"member": "Ru(OMe)2 (X = OMe, methoxo)", "ωB97M-V": 11.6}, {"member": "Ru(O2CH)2 (X = O2CH, formato)", "ωB97M-V": 9.8}, {"member": "Ru(OAc)2 (X = OAc, acetato)", "ωB97M-V": 14.0}, {"member": "Ru(acac)2 (X = acac, acetylacetonato)", "ωB97M-V": 27.3}, {"member": "Ru(Me-amd)2 (X = Me-amd, N,N'-dimethylacetamidinato)", "ωB97M-V": 25.7}, {"member": "Ru(dmae)2 (X = dmae, 2-dimethylaminoethoxo)", "note": "The singlet of Ru(dmae)2 lies too close to its triplet to be sure of its spin.", "ωB97M-V": 23.6}]}]}